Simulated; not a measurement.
{"material": "amorphous Zn₅₆Si₂₄Sn₂₀ oxide", "family": "amorphous oxide semiconductors", "design": {"base": "Zn", "second": "Si", "second_percent": 24, "third": "Sn", "third_percent": 20, "fourth": null, "fourth_percent": 0}, "nominal_atomic_percent": {"O": 59.02, "Si": 9.84, "Sn": 8.2, "Zn": 22.95}, "method": "One cell of this glass, which learned potentials quenched from the melt and DFT then relaxed. One cell's values scatter about the glass's. Springs kept the hot anions from pairing. So fast a quench leaves more disorder than a real glass has, and the composition may really crystallise or unmix. VASP then calculated the cells in r²SCAN+rVV10 at one k-point, without spin. A cell counts as relaxed if no force is over 0.15 eV/Å. A learned potential proposes how the ions follow a strain or a field, and directions in which it slides are pinned. That can leave one cell's modulus a fifth too high. The moduli are Voigt's averages, an upper bound. Neighbours are counted within 1.32 times the cation's usual distance to its three nearest anions, and their means are over the cations. The mean bond length averages each kind of bond's median. The formation energy is from the elements' crystals and molecules, whose runs had their own cutoff and k-meshes, with no correction. The electrons' responses are plain r²SCAN's. The spectrum is of independent electrons on a finer mesh, with the empty bands raised by HSE06's shift. Tauc's line is fitted where α is 30,000 to 200,000 per cm, and no gap is given where it ends well below the cells' lowest transitions. The index is at 633 nm, from ε∞ in a finite field, with that spectrum's dispersion.", "check_against_measurements": {"summary": "Against measurements on dense films and bulk glasses of oxides and oxynitrides, this method's mean error, and its root-mean-square error in a change, were: density 1% low and 5% (45 cases); Young's modulus 18% low and 21% (29 cases); index 1% high and 3% (34 cases); dielectric constant κ 3% low and 37% (76 cases); Tauc gap 13% low and 23% (31 cases, and 1 with no value). Over amorphous materials of all sorts, they were 1% high and 2% for 50 bond lengths, and 1% high and 13% for 53 coordination numbers. No formation energy or thermal conductivity was compared.", "properties": {"density": {"bar": "met", "least_change_taken_as_resolved": "12%"}, "Young's modulus": {"bar": "missed, with an error in a change of 21% (23% among films), against a bar of 11% and 64% for predicting no change", "least_change_taken_as_resolved": "26%"}, "refractive index": {"bar": "missed, with an error in a change of 4.1% among films, against a bar of 3.5% and 19% for predicting no change", "least_change_taken_as_resolved": "7%"}, "dielectric constant κ": {"bar": "missed, with an error in a change of 37% (45% among films), against a bar of 15% and 90% for predicting no change", "least_change_taken_as_resolved": "57%"}, "mean bond length": {"bar": "missed, with an error in a change of 2.7% among films, against a bar of 2% and 22% for predicting no change", "least_change_taken_as_resolved": "4%"}, "mean coordination number": {"bar": "missed, with an error in a change of 13% (15% among films), against a bar of 10% and 69% for predicting no change", "least_change_taken_as_resolved": "17%"}}}, "atoms_in_the_cell": {"O": 59, "Si": 10, "Sn": 8, "Zn": 23}, "density_g_per_cm3": 4.859, "youngs_modulus_gpa": 85.374, "mean_coordination": 4.61, "mean_bond_length_angstrom": 1.937, "formation_energy_ev_per_atom": -2.014, "bulk_modulus_gpa": 93.849, "shear_modulus_gpa": 31.658, "failures": [], "structure_from_the_learned_potential": {"cubic_cell_side_angstrom": 10.825, "positions_angstrom": {"O": [[4.883, 3.187, 7.062], [0.816, 6.055, 8.845], [1.736, 8.09, 7.185], [7.515, 3.149, 7.103], [3.346, 9.963, 0.059], [5.757, 7.613, 9.861], [4.736, 4.71, 1.745], [3.825, 4.433, 4.578], [0.41, 6.609, 4.614], [7.824, 0.955, 0.816], [7.815, 4.599, 2.377], [6.462, 10.337, 4.328], [5.59, 10.312, 1.883], [6.352, 6.885, 3.75], [9.601, 8.163, 7.374], [6.061, 1.973, 5.048], [9.431, 7.581, 0.29], [9.208, 5.363, 5.782], [3.678, 5.826, 6.732], [3.09, 1.721, 2.853], [0.587, 8.213, 2.519], [6.06, 0.426, 9.548], [6.451, 4.648, 5.354], [5.907, 5.38, 8.608], [1.545, 10.382, 5.862], [0.89, 8.458, 9.696], [8.141, 6.398, 8.778], [10.367, 2.718, 1.342], [10.479, 2.836, 7.581], [1.074, 3.408, 10.221], [3.212, 7.294, 9.152], [4.787, 7.837, 1.803], [10.677, 5.295, 0.824], [9.927, 0.455, 6.52], [6.317, 0.271, 6.937], [7.353, 9.237, 8.446], [2.511, 7.075, 0.936], [3.119, 1.707, 10.652], [4.1, 0.102, 5.436], [0.432, 0.715, 3.605], [5.516, 2.076, 2.025], [8.623, 1.386, 9.378], [7.041, 5.816, 0.31], [3.501, 7.417, 4.46], [10.614, 4.032, 4.005], [2.344, 2.955, 8.126], [9.929, 8.937, 4.61], [9.138, 6.855, 3.094], [1.86, 0.238, 8.334], [0.227, 10.72, 0.479], [6.058, 7.31, 6.449], [6.543, 2.886, 10.27], [2.722, 10.02, 2.755], [1.149, 4.881, 6.226], [4.639, 9.426, 8.101], [3.628, 4.204, 9.945], [8.578, 1.248, 3.568], [1.973, 4.102, 1.745], [2.094, 2.194, 5.613]], "Si": [[7.208, 1.399, 10.174], [10.711, 5.083, 5.168], [6.226, 3.212, 6.112], [5.681, 0.413, 5.465], [10.393, 7.709, 3.69], [0.614, 3.849, 0.938], [6.081, 10.169, 8.298], [2.61, 2.959, 9.781], [1.628, 7.411, 8.682], [6.73, 6.327, 9.608]], "Sn": [[2.383, 0.55, 4.313], [3.937, 0.602, 1.386], [3.035, 3.872, 6.354], [6.919, 0.816, 2.633], [0.889, 1.352, 7.045], [4.992, 6.162, 5.113], [4.046, 8.139, 10.794], [8.854, 5.947, 1.282]], "Zn": [[4.767, 7.215, 7.912], [3.187, 5.265, 0.699], [9.468, 7.963, 9.237], [5.709, 8.805, 3.254], [7.931, 5.462, 4.168], [0.571, 7.399, 0.589], [5.828, 6.214, 2.005], [8.04, 5.074, 7.328], [10.172, 2.385, 3.241], [0.495, 4.344, 8.281], [0.738, 10.211, 2.18], [5.279, 3.644, 9.013], [3.595, 3.564, 2.884], [3.032, 9.934, 7.167], [2.835, 7.995, 2.747], [9.638, 0.039, 4.626], [6.361, 3.674, 1.264], [1.557, 10.349, 10.041], [7.752, 8.043, 6.988], [0.028, 9.194, 6.471], [9.773, 1.207, 0.203], [2.148, 6.839, 5.754], [8.813, 1.749, 7.501]]}}, "structure_relaxed_by_dft": {"cubic_cell_side_angstrom": 10.792, "positions_angstrom": {"O": [[4.868, 3.171, 7.033], [0.829, 6.019, 8.829], [1.741, 8.076, 7.169], [7.498, 3.144, 7.092], [3.347, 9.954, 0.049], [5.761, 7.613, 9.87], [4.719, 4.706, 1.729], [3.829, 4.421, 4.555], [0.406, 6.603, 4.603], [7.802, 0.949, 0.828], [7.825, 4.542, 2.376], [6.468, 10.288, 4.33], [5.574, 10.287, 1.891], [6.344, 6.864, 3.729], [9.586, 8.097, 7.341], [6.065, 1.958, 5.036], [9.352, 7.577, 0.306], [9.189, 5.338, 5.775], [3.667, 5.81, 6.71], [3.086, 1.721, 2.844], [0.577, 8.194, 2.51], [6.041, 0.4, 9.542], [6.435, 4.637, 5.33], [5.842, 5.394, 8.586], [1.55, 10.34, 5.837], [0.86, 8.441, 9.661], [8.127, 6.339, 8.782], [10.309, 2.721, 1.332], [10.436, 2.824, 7.551], [1.056, 3.391, 10.183], [3.201, 7.279, 9.134], [4.771, 7.825, 1.801], [10.634, 5.292, 0.8], [9.895, 0.438, 6.499], [6.335, 0.256, 6.937], [7.365, 9.176, 8.44], [2.488, 7.067, 0.928], [3.107, 1.704, 10.62], [4.106, 0.099, 5.432], [0.432, 0.714, 3.596], [5.491, 2.084, 2.004], [8.597, 1.366, 9.344], [7.004, 5.761, 0.318], [3.501, 7.412, 4.444], [10.585, 4.035, 3.974], [2.336, 2.942, 8.089], [9.864, 8.912, 4.599], [9.096, 6.83, 3.084], [1.855, 0.244, 8.306], [0.211, 10.682, 0.473], [6.035, 7.312, 6.414], [6.531, 2.879, 10.226], [2.72, 9.989, 2.747], [1.155, 4.862, 6.204], [4.641, 9.38, 8.081], [3.613, 4.195, 9.906], [8.539, 1.27, 3.582], [1.957, 4.096, 1.741], [2.085, 2.193, 5.575]], "Si": [[7.187, 1.387, 10.151], [10.688, 5.073, 5.152], [6.216, 3.207, 6.089], [5.691, 0.398, 5.465], [10.345, 7.691, 3.676], [0.598, 3.844, 0.93], [6.086, 10.112, 8.293], [2.593, 2.95, 9.743], [1.614, 7.39, 8.661], [6.701, 6.308, 9.592]], "Sn": [[2.387, 0.546, 4.297], [3.931, 0.611, 1.379], [3.026, 3.864, 6.324], [6.889, 0.832, 2.636], [0.889, 1.35, 7.009], [4.983, 6.149, 5.089], [4.034, 8.129, 10.768], [8.817, 5.923, 1.28]], "Zn": [[4.747, 7.157, 7.89], [3.169, 5.264, 0.688], [9.372, 7.994, 9.216], [5.695, 8.776, 3.261], [7.92, 5.425, 4.16], [0.539, 7.384, 0.572], [5.805, 6.213, 1.988], [8.08, 5.035, 7.339], [10.145, 2.379, 3.234], [0.489, 4.326, 8.249], [0.73, 10.182, 2.173], [5.259, 3.633, 8.978], [3.59, 3.561, 2.863], [3.037, 9.899, 7.155], [2.81, 7.96, 2.734], [9.593, 0.032, 4.599], [6.351, 3.685, 1.248], [1.551, 10.328, 10.01], [7.745, 7.989, 6.935], [0.024, 9.171, 6.455], [9.753, 1.224, 0.182], [2.144, 6.84, 5.735], [8.771, 1.722, 7.465]]}}, "run_times": ["melt and quench on the learned potential PET-MAD-S 1.6 (with VASP's single points, to correct its pressure), 6 runs (100 atoms): 2,705 to 5,891 s each on 16 vCPUs (AMD EPYC, Intel Xeon).", "r²SCAN+rVV10 relaxation in VASP, 6 runs (100 atoms): 945 to 2,258 s each on 16 vCPUs (AMD EPYC, Intel Xeon).", "r²SCAN response to a field in VASP, 4 runs (100 atoms): 1,693 to 2,543 s each on 16 vCPUs (AMD EPYC).", "r²SCAN+rVV10 force constants in VASP, 4 runs (100 atoms): 1,417 to 2,708 s each on 16 vCPUs (AMD EPYC, Intel Xeon).", "r²SCAN+rVV10 elastic constants in VASP, 6 runs (100 atoms): 2,069 to 4,151 s each on 16 vCPUs (AMD EPYC).", "HSE06 levels in VASP, 4 runs (100 atoms): 272 to 390 s each on 16 vCPUs (AMD EPYC, Intel Xeon).", "r²SCAN optical spectrum in VASP, 4 runs (100 atoms): 1,495 to 2,314 s each on 16 vCPUs (AMD EPYC)."]}